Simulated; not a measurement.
{"formula": "CsHgSiTe3", "space_group": "C2/m", "property": "orbital make-up of the electronic states", "method": {"name": "r²SCAN+rVV10, with Löwdin's projections of the states", "program": "our DFT code", "known_error": "In our tests on 61 crystals, our DFT code and VASP agreed within 0.05 eV on a centre and 1 point on a share nine times in ten, but another choice of orbitals often changes a share by 10 to 60% of itself, and typically moves a centre by 0.1 eV, or by 0.3 for an early metal's d and 0.7 for a metal's p."}, "notes": ["Our DFT code projects the states on free atoms' orbitals, made orthogonal by Löwdin's method, and our own script averages over energy, so counts and shares are approximate.", "A shell's centre is the mean energy of the middle 80% of its filled states, over all its element's atoms, and its marks are the means around their 10% and 90% points. Its count includes its share of the bonds, so a formally empty shell has one too.", "Energies are from the valence-band top, and states are counted down to −17 eV. A shell may have gaps between its marks, so its centre is a mean and needn't be a level. Weight in a distant band can pull a mark far out, and the centre too.", "The shares of the highest filled and the lowest empty state are means over any states that are degenerate with them. Those within 0.3 eV can differ, since a flatter band nearby can outweigh that state.", "The empty d shell of Cs isn't projected on, so the other atoms' shares take in part of that weight.", "These states are calculated without spin–orbit coupling, which would split Cs 5p, Hg 5d and Te 5p.", "The remaining notes are on the crystal's structure and ground state.", "Without spin–orbit coupling, a narrow gap in r²SCAN+rVV10 of a compound of Sb, Te, Hg or Tl can be too wide as well as too narrow."], "caution": "Some of these results are doubtful; see the notes after them.", "structure": {"cell": {"a": 13.335, "b": 8.247, "c": 8.334, "beta": 104.23}, "sites": [["Cs", "4i", 0.1573, 0, 0.7388], ["Hg", "4g", 0, 0.2786, 0], ["Si", "4i", 0.4908, 0, 0.6361], ["Te", "4i", 0.3405, 0, 0.1561], ["Te", "8j", 0.1077, 0.2467, 0.3212]], "relaxed_in": "r²SCAN+rVV10", "starting_structure": "a calculated one from the Alexandria database"}, "values": {"filled_shells": {"Cs 5p": {"electrons_per_atom": 6.0, "centre_eV": -8.42, "lower_mark_eV": -8.5, "upper_mark_eV": -8.2}, "Hg 5d": {"electrons_per_atom": 9.9, "centre_eV": -6.96, "lower_mark_eV": -7.3, "upper_mark_eV": -6.6}, "Si 3p": {"electrons_per_atom": 2.6, "centre_eV": null, "lower_mark_eV": null, "upper_mark_eV": -1.9}, "Te 5s": {"electrons_per_atom": 1.8, "centre_eV": -10.54, "lower_mark_eV": -12.0, "upper_mark_eV": -5.9}, "Te 5p": {"electrons_per_atom": 4.6, "centre_eV": -1.87, "lower_mark_eV": -4.9, "upper_mark_eV": -0.4}}, "shares_within_0.3_eV_of_the_valence_band_top_percent": {"Te 5p": 93, "Si 3p": 2, "Hg 5d": 1, "the rest": 4}, "shares_within_0.3_eV_of_the_conduction_band_bottom_percent": {"Te 5p": 51, "Si 3p": 4, "Te 5s": 2, "Hg 5d": 1, "the rest": 42}, "shares_of_the_highest_filled_state_percent": {"Te 5p": 95, "Hg 5d": 1, "Si 3p": 1, "the rest": 2}, "shares_of_the_lowest_empty_state_percent": {"Te 5p": 51, "Si 3p": 3, "Te 5s": 2, "Hg 5d": 1, "the rest": 43}}, "ground_state": {"method": "r²SCAN+rVV10", "program": "our DFT code", "energy_above_hull_meV_per_atom": 45, "magnetic_order": "none"}, "notes_on_the_results": {"notes": ["Part of Si 3p lies far down, among the s bands, which pull its lower mark down to −10.9 eV, and can pull its centre too, which comes out at −4.61 eV, so neither is given as a value.", "The highest energy at which Cs 5p holds most of the states is −8.27 eV, and the next band begins 0.15 eV above that.", "The rest of the states lies in shells that aren't named, such as most elements' outer s, or in no orbital, as between the atoms. At the conduction-band bottom it is so large that the named shells are a poor description. Most metals' empty p shells aren't projected on, so their neighbours' counts and shares take in part of that weight.", "The remaining notes are on the crystal's structure and ground state.", "The crystal lies 45 meV per atom above another structure of this formula, one from our own calculations in space group P-1."]}, "run_times": {"this_property": ["Our DFT code, r²SCAN+rVV10 single point with density of states (12 atoms, 48 k-points, 448-point k-mesh for the density of states): 64 s on 16 vCPUs (Intel Xeon)."]}}